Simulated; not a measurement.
{"formula": "FeScO2Br2", "space_group": "Pmm2", "property": "effective masses", "method": {"name": "r²SCAN+U+rVV10 without spin–orbit coupling or phonons, as the bare bands' conductivity masses, averaged over each edge's carriers at 300 K", "program": "The DFT code and BoltzTraP2 26.3.1"}, "notes": ["The layers lie in the ab plane.", "A carrier's mass is the harmonic mean over directions.", "The distance to the next band is the least at one k-point, among the states within 0.1 eV of the edge.", "The moments are held in their order, which a real crystal may have lost at 300 K. Another order, even of nearly the same energy, can halve or double a heavy mass.", "Values are capped at 50 mₑ. A heavier mass is only rough, and the interpolation's noise can make it far too light.", "The magnetic cell is 4 times as large as the crystal's primitive cell. That folds the bands, so the next band can be the same one, brought from another wavevector.", "These masses can depend strongly on the U, and with the same U two codes differed by a quarter in one of our tests. Real carriers in such a crystal may hop as small polarons, which are left out.", "The remaining notes are on the crystal's structure and ground state.", "In our tests on oxides, the gap in r²SCAN with a U missed measured ones by 0.5 eV on average, and was about as often too wide as too narrow.", "r²SCAN+U+rVV10 can choose the wrong magnetic order, or give one to a crystal that really has none."], "caution": "Some of these results are doubtful; see the notes after them.", "structure": {"cell": {"a": 3.479, "b": 3.874, "c": 8.508}, "sites": [["Fe", "1a", 0, 0, 0], ["Sc", "1d", 0.5, 0.5, 0.2109], ["O", "1b", 0, 0.5, 0.0649], ["O", "1c", 0.5, 0, 0.1376], ["Br", "1b", 0, 0.5, 0.445], ["Br", "1c", 0.5, 0, 0.7823]], "relaxed_in": "r²SCAN+U+rVV10 (U = 2.5 eV on Fe)", "starting_structure": "a calculated one from the Open Quantum Materials Database"}, "values": {"electron_mass_mₑ": 20, "electron_masses_by_direction_mₑ": {"along a": 8.4, "along b": 49, "along c": "over 50"}, "electron_mass_within_layers_mₑ": 14, "electron_density_of_states_mass_mₑ": 11, "effective_density_of_conduction_states_at_300_K_per_cm3": 8.7e+20, "distance_to_the_next_conduction_band_of_its_spin_eV": 0.03, "hole_mass_mₑ": 1.5, "hole_masses_by_direction_mₑ": {"along a": 0.9, "along b": 1.2, "along c": 16}, "hole_mass_within_layers_mₑ": 1.0, "hole_density_of_states_mass_mₑ": 6.7, "effective_density_of_valence_states_at_300_K_per_cm3": 4.4e+20, "distance_to_the_next_valence_band_of_its_spin_eV": 0.0}, "ground_state": {"method": "r²SCAN+U+rVV10", "program": "dft", "energy_above_hull_meV_per_atom": 30, "magnetic_order": "antiferromagnetic"}, "notes_on_the_results": {"notes": ["Electrons: 8.45 mₑ along a, 48.6 along b and 130 along c, with a harmonic mean of 20.4. Within the layers the mass runs from 8.45 mₑ along a to 48.6 along b, with a harmonic mean of 14.4. Their density-of-states mass, with all bands and valleys, is 10.7 mₑ. At the edge's own wavevector, the next band of its spin lies 0.09 eV higher. Among the states within 0.1 eV of the edge, that vertical distance falls to about 0.03 eV."], "on_the_method": {"known_error": "We have no test on magnets or on bands as narrow as its electrons', whose masses depend strongly on the functional and the U, and whose real carriers often hop as small polarons."}}, "run_times": {"this_property": ["r²SCAN+U+rVV10 single point with band energies, 7 runs (24 atoms, 96 k-points, spin-polarised): from 29 s (bands at 1 k-point) to 5.6 min (bands at 320 k-points) on 16 vCPUs, summing to 19 min.", "BoltzTraP2, band interpolation and Boltzmann transport (24 atoms, 30 bands, 563 irreducible k-points): 19 s on 4 vCPUs (AMD EPYC).", "Together these used 5.1 vCPU-hours."]}}